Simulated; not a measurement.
{"formula": "Ho2CoIn8", "space_group": "P4/mmm", "property": "phonon spectrum", "method": {"name": "harmonic phonons by finite displacements in r²SCAN", "program": "Our DFT code for the forces and phonopy 4.13 for the interpolation, with our own scripts for the force constants and sums", "known_error": "In our tests on crystals that r²SCAN makes magnetic metals, the highest optical frequency at Γ, without any longitudinal shift, was typically 4% from the measured one and at worst 19% (12 crystals), but it gave a stable ferromagnet (hcp Co) a large imaginary mode in two programs."}, "notes": ["The force constants are from frozen waves at 10 distinct wavevectors, on a superlattice that is at least 12 Å across.", "The k-mesh stands for a supercell 44 Å across, and not the 48 or more that we aim at in a metal, to keep within our limits on one calculation's memory and time.", "Its magnetic state has less symmetry than its space group, as has any distortion that comes with it, which can split modes, and where it makes two kinds of one named point, the softer is listed.", "The electrons are smeared by 0.15 eV, which weakens any anomaly that comes from the Fermi surface.", "The sums over the modes are given whether or not the crystal survives to each temperature, and leave out anharmonicity, thermal expansion, the electrons' part and the spins' part.", "The sums also lack the part of the 4f electrons that are held in the core.", "The k-points can move a metal's low modes far: in our tests a denser mesh raised one by half in one metal, and made a large imaginary one real in another.", "The spectrum is that of this magnetic state, and weak moments that the real metal lacks could hide an instability.", "An instability that the Fermi surface causes between the calculated wavevectors could be missed, as could a weak one to a uniform strain.", "The Debye temperature is that of a Debye spectrum with the same mean frequency, and can lie far from the usual one, which rests on the sound waves.", "The dispersion's lines are in the reciprocal axes of the conventional cell, and run from Γ up to the wave that doubles the primitive cell. A point with * is interpolated, which is least sure for the lowest branches, and can make a real mode imaginary. The moments make some equivalent directions unlike. Each line is only one of those, and its indices don't say which.", "Our tests of these vibrations against measurement had no crystal with a partly filled 4f shell in the core.", "The remaining notes are on the crystal's structure and ground state.", "Ho is calculated as trivalent, with its 4f electrons held in the core, so their moment and levels are left out. Its PAW file is pslibrary's, regenerated with an added f projector that was set by agreement with VASP."], "caution": "The crystal's structure or ground state is in some doubt; see the notes after the results.", "values": {"has_imaginary_modes": false, "highest_frequency_cm-1": 201, "optical_frequencies_at_gamma_cm-1": [48, 48, 59, 59, 82, 82, 86, 88, 89, 89, 90, 93, 94, 100, 101, 101, 119, 119, 120, 120, 136, 147, 147, 148, 148, 156, 169, 173, 196, 196], "frequencies_at_zone_boundary_cm-1": {"Z": [27, 27, 27, 27, 48, 52, 69, 69, 78, 78, 88, 88, 88, 89, 95, 98, 105, 105, 111, 111, 114, 127, 127, 130, 142, 142, 150, 150, 155, 172, 178, 196, 196], "A": [44, 52, 52, 56, 71, 71, 72, 73, 73, 77, 81, 85, 86, 86, 91, 91, 99, 105, 107, 111, 125, 130, 134, 134, 141, 141, 144, 158, 158, 162, 187, 200, 200], "M": [46, 46, 55, 60, 70, 70, 71, 75, 75, 75, 77, 80, 82, 82, 96, 96, 100, 104, 114, 120, 121, 127, 127, 131, 136, 149, 149, 156, 156, 162, 186, 199, 199], "R": [60, 66, 67, 69, 72, 75, 76, 77, 78, 81, 87, 89, 93, 96, 105, 108, 108, 111, 113, 113, 115, 117, 119, 122, 125, 133, 135, 141, 153, 163, 175, 190, 201], "X": [63, 64, 65, 69, 72, 75, 75, 77, 77, 83, 91, 94, 95, 95, 96, 103, 109, 109, 110, 114, 116, 119, 123, 125, 127, 132, 132, 143, 154, 164, 175, 190, 201]}, "dispersion_cm-1": {"(ζ, 0, 0)": {"ζ = 0": [0, 0, 0, 48, 48, 59, 59, 82, 82, 86, 89, 89, 89, 90, 93, 94, 100, 101, 101, 119, 119, 120, 120, 136, 147, 147, 148, 148, 156, 169, 173, 195, 196], "ζ = 1/4*": [36, 42, 56, 60, 62, 64, 68, 80, 83, 84, 89, 91, 92, 94, 97, 100, 103, 103, 107, 114, 114, 120, 129, 131, 135, 138, 140, 141, 158, 166, 174, 193, 198], "ζ = 1/2": [63, 64, 65, 69, 72, 75, 75, 77, 77, 83, 91, 94, 95, 95, 96, 103, 109, 109, 110, 115, 116, 118, 123, 125, 127, 132, 132, 141, 154, 164, 175, 190, 201]}, "(ζ, ζ, 0)": {"ζ = 0": [0, 0, 0, 48, 48, 59, 59, 82, 82, 86, 89, 89, 89, 90, 93, 94, 100, 101, 101, 119, 119, 120, 120, 136, 147, 147, 148, 148, 156, 169, 173, 195, 196], "ζ = 1/4": [47, 50, 55, 63, 65, 65, 77, 78, 82, 82, 85, 90, 95, 96, 96, 97, 104, 110, 113, 113, 114, 117, 127, 131, 133, 136, 137, 144, 158, 166, 178, 194, 199], "ζ = 1/2": [46, 46, 55, 60, 70, 70, 71, 75, 75, 75, 77, 80, 82, 82, 96, 96, 100, 104, 114, 120, 121, 127, 127, 131, 136, 149, 149, 156, 156, 162, 186, 199, 199]}, "(0, 0, ζ)": {"ζ = 0": [0, 0, 0, 48, 48, 59, 59, 82, 82, 86, 89, 89, 89, 90, 93, 94, 100, 101, 101, 119, 119, 120, 120, 136, 147, 147, 148, 148, 156, 169, 173, 195, 196], "ζ = 1/4*": [13, 13, 26, 40, 40, 65, 65, 72, 81, 81, 87, 88, 88, 89, 94, 99, 103, 103, 107, 114, 114, 124, 124, 134, 144, 144, 150, 150, 155, 171, 176, 195, 196], "ζ = 1/2": [27, 27, 27, 27, 48, 52, 69, 69, 78, 78, 88, 88, 88, 89, 95, 98, 105, 105, 111, 111, 114, 127, 127, 130, 142, 142, 150, 150, 155, 172, 178, 196, 196]}}, "density_of_states": {"bin_width_cm-1": 20, "percent_of_modes": [0, 1, 8, 17, 21, 17, 16, 8, 5, 6, 1]}, "mean_frequency_cm-1": 109, "mean_frequency_by_element_cm-1": {"Ho": 98, "Co": 167, "In": 104}, "debye_temperature_of_the_mean_frequency_K": 209, "widest_gap_cm-1": 0, "zero_point_energy_meV_per_atom": 20.2, "vibrational_free_energy_meV_per_atom": {"50 K": 19, "100 K": 13, "200 K": -15, "298 K": -54, "600 K": -219, "1000 K": -497}, "vibrational_entropy_J_per_K_mol_atoms": {"50 K": 6.7, "100 K": 18.2, "200 K": 33.5, "298 K": 43.1, "600 K": 60.3, "1000 K": 73.0}, "isochoric_heat_capacity_J_per_K_mol_atoms": {"50 K": 12.3, "100 K": 20.2, "200 K": 23.6, "298 K": 24.3, "600 K": 24.8, "1000 K": 24.9}, "isochoric_specific_heat_at_298_K_J_per_g_K": 0.205, "mean_on_site_force_constant_N_per_m": {"Ho": 104, "Co": 103, "In": 82}, "rms_displacement_along_one_axis_at_298_K_Å": {"Ho": 0.083, "Co": 0.086, "In": 0.096}, "rms_displacement_along_one_axis_at_0_K_Å": {"Ho": 0.034, "Co": 0.044, "In": 0.04}, "rms_displacement_by_axis_at_298_K_Å": {"Ho": {"c": 0.086, "perpendicular to c": 0.082}, "Co": {"c": 0.095, "perpendicular to c": 0.081}, "In": {"c": 0.094, "perpendicular to c": 0.097}}}, "structure": {"cell": {"a": 4.549, "c": 12.038}, "sites": [["Ho", "2g", 0, 0, 0.307], ["Co", "1a", 0, 0, 0], ["In", "2e", 0, 0.5, 0.5], ["In", "2h", 0.5, 0.5, 0.3065], ["In", "4i", 0, 0.5, 0.1192]], "relaxed_in": "r²SCAN", "starting_structure": "a calculated one from the Materials Project"}, "ground_state": {"method": "r²SCAN", "program": "our DFT code", "energy_above_hull_meV_per_atom": 0, "magnetic_order_without_4f_moments": "antiferromagnetic", "kind_of_order_is_decided_in_this_method": false}, "notes_on_the_results": {"notes": ["The zone's boundary is listed only where a wave doubles the cell. The softest mode there has 72% of its kinetic energy on In and 20% on Ho, and moves the atoms mostly perpendicular to c.", "The spectrum has no gap wider than 6 cm⁻¹.", "The forces are those of its calculated antiferromagnetic order at 0 K.", "The remaining notes are on the crystal's structure and ground state.", "The magnetic order is undecided, since the lowest states are too close to rank with confidence. Only some starts reach its moments, and DFT often gives such a metal moments that the real one lacks, so this one's may not be real. In the real crystal, ordered 4f spins can induce such weak moments, and set their order."]}, "run_times": {"this_property": ["Our DFT code, r²SCAN single point, 56 runs (spin-polarised): from 59 s (22 atoms, 128 k-points) to 19 min (44 atoms, 64 k-points) on 16 vCPUs, summing to 5.6 h.", "Our DFT code, r²SCAN single point, 19 runs (88 atoms, 32 k-points, spin-polarised): 5.0 to 17 min each on 32 vCPUs, summing to 3.5 h.", "phonopy, phonon spectrum and thermal properties from given force constants (11 atoms): 2 s on 4 vCPUs (Intel Xeon).", "phonopy, phonon density of states from given force constants (11 atoms): 2 s on 4 vCPUs (Intel Xeon).", "phonopy, phonon dispersion from given force constants (11 atoms): 2 s on 4 vCPUs (Intel Xeon).", "Together these used 204 vCPU-hours."]}}